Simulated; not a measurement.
{"formula": "Ca2Br3Cl", "space_group": "C2/m", "property": "effective masses", "method": {"name": "r²SCAN+rVV10 without spin–orbit coupling or phonons, as the bare bands' conductivity masses, averaged over each edge's carriers at 300 K", "program": "The DFT code and BoltzTraP2 26.3.1", "known_error": "In our tests against HSE06 with spin–orbit coupling, r²SCAN's mean masses were 8% off for the electrons of 12 semiconductors and 13% off for the holes of nine, which were mostly too light."}, "notes": ["A carrier's mass is the harmonic mean over directions.", "The distance to the next band is the least at one k-point, among the states within 0.1 eV of the edge.", "Coordinates of k are in the reciprocal axes of the conventional cell.", "The remaining notes are on the crystal's structure and ground state.", "The gap of a halide in r²SCAN+rVV10 is typically 25 to 35% too narrow, by our tests."], "values": {"electron_mass_mₑ": 0.85, "electron_masses_by_direction_mₑ": {"along b": 0.72, "at 18° from the normal to the bc plane": 0.81, "at 18° from c": 1.1}, "electron_mass_within_layers_mₑ": 0.76, "electron_density_of_states_mass_mₑ": 1.7, "effective_density_of_conduction_states_at_300_K_per_cm3": 5.5e+19, "conduction_bottom_at": "zone-boundary point k = (1, 0, 0)", "distance_to_the_next_conduction_band_eV": 0.24, "hole_mass_mₑ": 1.7, "hole_masses_by_direction_mₑ": {"at 20° from c": 0.91, "along b": 2.6, "at 20° from the normal to the bc plane": 3.1}, "hole_mass_within_layers_mₑ": 2.8, "hole_density_of_states_mass_mₑ": 1.9, "effective_density_of_valence_states_at_300_K_per_cm3": 6.4e+19, "valence_top_at": "Γ", "distance_to_the_next_valence_band_eV": 0.18}, "structure": {"cell": {"a": 17.119, "b": 4.202, "c": 12.408, "beta": 123.67}, "sites": [["Ca", "4i", 0.1251, 0, 0.3629], ["Ca", "4i", 0.3773, 0, 0.1223], ["Br", "4i", 0.0619, 0, 0.6894], ["Br", "4i", 0.1885, 0, 0.0691], ["Br", "4i", 0.3186, 0, 0.4454], ["Cl", "4i", 0.4403, 0, 0.81]], "relaxed_in": "r²SCAN+rVV10", "starting_structure": "a calculated one from the Alexandria database"}, "ground_state": {"method": "r²SCAN+rVV10", "program": "dft", "energy_above_hull_meV_per_atom": 10, "magnetic_order": "none"}, "run_times": {"this_property": ["r²SCAN+rVV10 single point with band energies, 6 runs (12 atoms, 36 k-points): from 7 s (bands at 43 k-points) to 20 s (bands at 320 k-points) on 16 vCPUs, summing to 84 s.", "BoltzTraP2, band interpolation and Boltzmann transport (12 atoms, 8 bands, 604 irreducible k-points): 21 s on 4 vCPUs (AMD EPYC).", "Together these used 24 vCPU-minutes."]}}